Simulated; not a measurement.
{"property": "core-level binding energies and their shifts (XPS)", "surface": "bare monoclinic HfO₂(-111)", "species": "HCOOH (formic acid), after a reaction on the surface. It is split into CHO2 (bonded to the surface's Hf) and H (bonded to the surface's O). Within the adsorbate 1 O–H bond opened.", "structure_from": "r²SCAN+rVV10 in our DFT code relaxed it, after a search with a learned potential. That search was for the whole adsorbate and met this product on the way, so other products may lie lower, and the barrier to it wasn't calculated. In that functional it lies at -2.93 eV from the clean slab and the free adsorbate.", "series": ["Core levels of the products of the adsorption of the carboxylic acids, RCOOH, on bare monoclinic HfO₂(-111), changing the group R", "Core levels of the products of the adsorption of HCOOH on bare oxides, changing the oxide", "Core levels of the products of the adsorption of HCOOH on monoclinic HfO₂(-111), changing how the surface is ended"], "slab": "The slab was cut from the bulk crystal, with 3 trilayers, of which the lowest is held. Its back is bare and relaxed. Here its cell has 74 O, 36 Hf, C and 2 H in all, on 1.31 nm², which makes 0.76 of the added species per nm².", "definition": "A binding energy is the energy that takes one electron out of that atom's core shell, with the other electrons relaxed and the nuclei held, as in the main line of an X-ray photoelectron spectrum (XPS). It counts from the clean face's vacuum level, with the substrate's own lines held where they are on the clean face, as spectra are aligned in practice. A measured spectrum counts from the sample's Fermi level, and so lies several eV lower, so it's the distances between the lines here, the substrate's included, that compare with one. A shift is this line less the other, so that a positive one is a higher binding energy. Its initial-state part is the change in the depth of the shell's Kohn–Sham level without a hole, and its final-state part is the rest, which is negative where the hole is better screened. Satellites, multiplets and vibrations are left out.", "method": "Plane-wave PAW DFT in VASP 6.6.1, in r²SCAN, HSE06 and PBEsol, all on that one structure, with a cutoff of 450 eV, real-space projectors, Gaussian smearing of 0.05 eV, the Γ point, and the Coulomb kernel cut off across the vacuum. The PAW files are O, Hf_sv_GW, C and H. Each energy is the difference of two self-consistent total energies, with and without the hole (ΔSCF). The hole is spherical and has no spin, and the rest of the core is frozen. The runs have no spin. The electron leaves the slab. Our own classical correction turns the thin slab, with a hole in every cell, into a thick solid with one hole. It treats the hole as a charge in a layered dielectric (after Komsa and Pasquarello, Phys. Rev. Lett. 110, 095505, 2013), whose permittivity is the slab's own answer to a field in r²SCAN. With a hole the bands' fillings are held, with few or no empty bands, so VASP's warnings of too few bands and of their order are expected. The energy is minimised until a step gains under 3 meV, or for at most 16 steps (twice, if those still gain over 30), in PBEsol from the ground state's orbitals, and then in each other functional from the last one's. That aims at the state which grows out of the ground state, though where the hole pulls an empty level down, electrons can drift into it. Charges are Bader's, from critic2, and count the hole's own. They're only a rough guide to a shift, since a hole makes its atom's basin swell, and the border between two atoms of one element moves easily. So a species' gain of Bader electrons overstates what the hole draws from the slab, most of all where its atom is bonded to the surface. A bond here is a distance within about 0.4 Å of the sum of two covalent radii.", "scale": "The calculation gives only differences, so each functional is made to match one measured line of each element, which no shift depends on: O 1s at 539.9 eV in H2O gas (as given by Ozaki et al., 2016); C 1s at 290.84 eV in CH4 gas (as given by Wang and Chong, 2025); Hf 4f7/2 at 14.2 eV from the Fermi level in hafnium (as given by the X-Ray Data Booklet), with HSE06 made to match r²SCAN on HfCl4 gas instead. ", "known_errors": "Our lab check was on OH, water and small molecules on oxides, half of them on TiO₂. r²SCAN missed 14 measured shifts between two lines of one element in one sample by 0.30 eV on average, or 11% of their mean size (HSE06 by 0.31 eV and PBEsol by 0.29 eV), and by 1.1 at most, and had the right sign in 14 of the 14 of 0.2 eV or more. It missed 4 distances between lines of unlike elements by 0.34 eV on average, or 0.16% (HSE06 by 0.26 eV and PBEsol by 0.53 eV), and by 0.5 at most. That met our own marks. It had no case like this one, with such a species on this sort of substrate, so these values' errors may be larger. A transition metal's own line in a compound is less sure: r²SCAN missed 6 measured shifts of Ti, Cr, Fe and Co between gases by 0.45 eV on average, or 18% (HSE06 by 0.30 eV). The scale of Hf is set in a metallic crystal, and carries over to other materials less well. On such scales r²SCAN's binding energies of gases were off from measurements by -0.1 to +0.1 eV for Sn, -1.2 to -0.3 eV for Ti, -1.1 to -0.3 eV for Cr, +0.3 to +0.4 eV for Fe and +0.2 to +0.9 eV for Co (at most 0.3%), and no other element was tested. A distance between such a line and another element's has that error too, and shifts between like compounds should be surer. On the molecules by which we chose the PAW files, r²SCAN's shifts differed on average from those of all-electron PySCF, whose whole core relaxes, by 0.03 eV for O (2%; 8 molecules; 0.05 eV in the final-state part alone), 0.05 eV for C (1%; 10 molecules; 0.03 eV in the final-state part alone) and 0.04 eV for Hf (2%; 3 molecules; 0.25 eV in the final-state part alone). In tests on a few insulators and semiconductors, a line moved by 0.03 eV on average and 0.16 at most with the holes twice as far apart, at the same coverage (21 holes, in PBEsol); by 0.03 eV on average and 0.10 at most with a thicker slab (9 holes, in PBEsol); by 0.01 eV on average and 0.08 at most with a finer k-mesh (15 holes, in PBEsol); by 0.03 eV on average and 0.13 at most with a cutoff of 600 eV and exact projectors (9 holes, in r²SCAN). Between our thin slabs of one compound, the distance of the substrate's own lines from each other varies by up to about 0.4 eV (0.7 in SrTiO₃). No shift of a surface species from a free molecule was checked against measurements, and such a one also has the error of the face's vacuum level. The lines are for this coverage, and include the field of the species in the other cells. In three PBEsol tests outside metals, a quarter of the coverage moved a line by 0.14 to 0.37 eV, or 14 to 27% of the species' change to the vacuum level. A line also depends on its structure: bonds 0.02 Å shorter moved one molecule's Hf 4f by 0.22 eV.", "substrate": {"about": "Its own lines are of a hole on one atom near the clean slab's middle, which is only 4 Å under its outermost atoms, moved by their initial-state shifts to the mean of that element's atoms there.", "binding_energy_eV": {"Hf 4f7/2": {"r²SCAN": 21.57, "HSE06": 21.54, "PBEsol": 21.24}, "O 1s": {"r²SCAN": 535.48, "HSE06": 535.48, "PBEsol": 535.65}}, "standard_deviation_of_those_atoms'_levels_in_r²SCAN_eV": {"Hf": 0.1, "O": 0.33}, "electronic_permittivity_in_the_slab's_middle_in_r²SCAN": 4.5, "change_of_the_vacuum_level_from_the_clean_face's_in_r²SCAN_eV": -0.31}, "lines": [{"line": "O 1s", "atom": "O1", "which_is": "O in CHO2, bonded to C, and to Hf of the surface", "atoms_like_it_with_itself": 2, "bond_lengths_ang": {"C": [1.26], "surface Hf": [2.17]}, "height_over_the_clean_face's_outermost_heavy_atom_ang": 0.8, "binding_energy_eV": {"r²SCAN": 537.72, "HSE06": 537.7, "PBEsol": 537.76}, "shifts": [{"from": "the substrate's own line", "eV": {"r²SCAN": 2.24, "HSE06": 2.21, "PBEsol": 2.1}, "initial-state_part_in_r²SCAN_eV": 1.03, "final-state_part_in_r²SCAN_eV": 1.21}, {"from": "free HCOOH's O bonded to C", "eV": {"r²SCAN": -1.16, "HSE06": -1.18, "PBEsol": -1.21}, "initial-state_part_in_r²SCAN_eV": 0.87, "final-state_part_in_r²SCAN_eV": -2.03}], "in_r²SCAN": {"bader_charge_without_and_with_the_hole_e": [-1.25, -0.72], "species'_gain_of_bader_electrons_with_the_hole": 0.21, "correction_for_the_hole's_images_already_included_eV": 2.46}}, {"line": "C 1s", "atom": "C2", "which_is": "C in CHO2, bonded to H and 2 O", "atoms_like_it_with_itself": 1, "bond_lengths_ang": {"H": [1.1], "O": [1.25, 1.26]}, "height_over_the_clean_face's_outermost_heavy_atom_ang": 1.4, "doubt": "Its energy was slow to settle, probably as electrons drifted into a level that the hole pulls down. So every functional's value may include some or all of that transfer, and a measured line may be split, or lie higher. ", "binding_energy_eV": {"r²SCAN": 294.15, "HSE06": 294.48, "PBEsol": 293.93}, "shifts": [{"from": "free HCOOH's C bonded to H and 2 O", "eV": {"r²SCAN": -1.58, "HSE06": -1.43, "PBEsol": -1.66}, "initial-state_part_in_r²SCAN_eV": 0.62, "final-state_part_in_r²SCAN_eV": -2.2}], "in_r²SCAN": {"bader_charge_without_and_with_the_hole_e": [1.66, 0.51], "species'_gain_of_bader_electrons_with_the_hole": 0.34, "correction_for_the_hole's_images_already_included_eV": 2.46}}, {"line": "Hf 4f7/2", "atom": "Hf3", "which_is": "surface Hf bonded to 6 O, and to O of the species", "atoms_like_it_with_itself": 2, "bond_lengths_ang": {"O": [2.05, 2.12, 2.14, 2.16, 2.18, 2.22], "species O": [2.17]}, "height_over_the_clean_face's_outermost_heavy_atom_ang": -1.3, "binding_energy_eV": {"r²SCAN": 21.67, "HSE06": 21.66, "PBEsol": 21.34}, "shifts": [{"from": "the substrate's own line", "eV": {"r²SCAN": 0.1, "HSE06": 0.12, "PBEsol": 0.1}, "initial-state_part_in_r²SCAN_eV": -0.01, "final-state_part_in_r²SCAN_eV": 0.11}], "in_r²SCAN": {"bader_charge_without_and_with_the_hole_e": [2.66, 2.8], "range_of_the_like_atoms'_initial-state_shifts_from_this_one_eV": [0.0, 0.13], "correction_for_the_hole's_images_already_included_eV": 2.18}}, {"line": "O 1s", "atom": "O4", "which_is": "surface O bonded to H and 2 Hf", "atoms_like_it_with_itself": 1, "bond_lengths_ang": {"H": [0.97], "Hf": [2.15, 2.2]}, "height_over_the_clean_face's_outermost_heavy_atom_ang": 0.1, "binding_energy_eV": {"r²SCAN": 537.1, "HSE06": 537.09, "PBEsol": 537.12}, "shifts": [{"from": "the substrate's own line", "eV": {"r²SCAN": 1.61, "HSE06": 1.61, "PBEsol": 1.46}, "initial-state_part_in_r²SCAN_eV": 0.48, "final-state_part_in_r²SCAN_eV": 1.13}], "in_r²SCAN": {"bader_charge_without_and_with_the_hole_e": [-1.31, -0.81], "correction_for_the_hole's_images_already_included_eV": 2.3}}], "agreement_of_the_functionals": {"shifts_whose_sign_they_agree_on": 4, "shifts_whose_sign_they_disagree_on": 0, "other_shifts_within_0.1_eV_of_zero_in_one_or_more": 1, "their_mean_span": "0.12 eV, or 9% of the shifts' mean size"}, "clean_face's_top_atoms'_binding_energies_in_r²SCAN_eV": ["O bonded to 2 Hf, 0.0 Å deep: 534.35", "Hf bonded to 6 O, 1.4 Å deep: 21.67", "O bonded to 3 Hf, 0.5 Å deep: 535.17", "Hf bonded to 7 O, 1.4 Å deep: 21.33", "O bonded to 4 Hf, 2.2 Å deep: 535.37", "O bonded to 3 Hf, 1.0 Å deep: 535.04", "O bonded to 3 Hf, 2.5 Å deep: 535.28"], "structure": {"about": "In Å, with z along the outward normal. The atoms with lines are numbered, and the rest of the species and the slab's nearest atoms follow.", "cell_ang": [[11.87, 0.0, 0.0], [-4.945, 11.033, 0.0], [0.0, 0.0, 22.0]], "atoms": ["O1 0.00 0.00 0.00", "C2 -1.00 0.41 0.66", "Hf3 0.23 -0.42 -2.11", "O4 -0.82 3.74 -0.71", "O -2.10 0.81 0.20", "H -0.87 0.44 1.75", "H -1.15 3.01 -0.17", "O -1.73 -0.99 -1.94", "O 0.65 -2.42 -2.70", "O 1.47 1.13 -2.91", "Hf -2.39 4.76 -1.77", "O 2.23 -0.88 -1.42", "O -0.93 1.42 -2.19", "Hf 0.39 2.95 -2.37", "O -0.13 -0.52 -4.30", "Hf -2.90 0.77 -1.86", "O -1.33 4.03 -3.27", "O -0.99 6.34 -1.65", "O -3.50 2.96 -1.31", "O -4.12 -0.81 -1.22", "O 2.15 2.92 -1.25", "O 1.31 4.90 -2.73", "Hf 0.99 -2.35 -4.80", "Hf 1.16 1.05 -5.06", "Hf 3.34 1.01 -1.67", "Hf 2.71 -2.88 -1.94", "O 2.29 -0.78 -4.97"]}, "run_times": ["the ground state of a slab in VASP, in PBEsol and then r²SCAN and then HSE06, with its answer to a field (113 atoms): 2,191 s on 16 vCPUs (AMD EPYC).", "a core hole of a slab in VASP, in PBEsol and then r²SCAN and then HSE06, 4 runs (113 atoms): 1,739 to 2,804 s each on 16 vCPUs (AMD EPYC, Intel Xeon)."]}